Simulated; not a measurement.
{"formula": "TiNi9Sn2", "space_group": "P4/mmm", "property": "relaxed structure and formation energy", "method": {"name": "r²SCAN", "program": "dft", "known_error": "On alloys and other crystals with few anions or none in our tests, it missed measured formation enthalpies by 0.05 eV per atom and volumes by 1.5% on average. Its competing phases and elements may have used any of our builds. Put on one zero, their energies agreed within 0.13 meV per atom in nine of ten, but about one magnetic run in fifty ended in another state."}, "notes": ["A learned potential took the relaxation's first steps, and DFT finished it. No distortion of lower symmetry was looked for, except any that an order of spins or orbitals brings, so the crystal may be unstable against one.", "The values with spin–orbit coupling rest on a further run, with no atom moved. All the others leave it out.", "The hull is built from a list of measured and predicted phases of these elements, in the same method. Most of those were relaxed by a learned potential and then loosely by DFT, which in a few left the potential's cell as it was.", "In our tests the cohesive energies of 22 transition metals missed by 0.4 eV per atom on average, and a compound carries its elements' errors in proportion.", "The states at the Fermi level are averaged over about 0.1 eV.", "A label such as Ni1 counts that element's sites, in the structure's order.", "The formation energy is relative to ω-Ti (lower in r²SCAN than its usual form), ferromagnetic fcc Ni and grey Sn.", "Our list of phases has no other structure of this formula, so none was compared.", "r²SCAN puts grey tin, the reference for Sn, about 0.1 eV per atom too far below white tin, the metal (against the real difference in Mehl et al., arXiv:2010.07168). So a metal's formation energy can be about 0.1 eV too high for each Sn atom, as our fit to measured intermetallics also finds, with a wide scatter. That changes its energy above the hull only where elemental Sn is a competing phase."], "structure": {"cell": {"a": 3.66, "c": 10.883}, "sites": [["Ti", "1a", 0, 0, 0], ["Ni", "1c", 0.5, 0.5, 0], ["Ni", "2e", 0, 0.5, 0.5], ["Ni", "2h", 0.5, 0.5, 0.3308], ["Ni", "4i", 0, 0.5, 0.1576], ["Sn", "2g", 0, 0, 0.3291]], "relaxed_in": "r²SCAN", "before_relaxation": {"source": "a calculated one from the Alexandria database", "space_group": "P4/mmm", "cell": {"a": 3.702, "c": 11.011}, "sites": [["Ti", "1a", 0, 0, 0], ["Ni", "1c", 0.5, 0.5, 0], ["Ni", "2e", 0, 0.5, 0.5], ["Ni", "2h", 0.5, 0.5, 0.3308], ["Ni", "4i", 0, 0.5, 0.1574], ["Sn", "2g", 0, 0, 0.3291]]}}, "values": {"formation_energy_eV_per_atom": -0.241, "energy_above_hull_meV_per_atom": 4, "cohesive_energy_eV_per_atom": 4.66, "band_gap_eV": 0.0, "states_at_fermi_level_per_eV_per_atom": 0.39, "unenhanced_sommerfeld_coefficient_mJ_per_K2_per_mol_of_atoms": 0.93, "density_g_per_cm3": 9.27, "volume_Å3_per_atom": 12.15, "magnetic_order": "none", "formation_energy_with_spin_orbit_eV_per_atom": -0.241, "band_gap_with_spin_orbit_eV": 0.0, "states_at_fermi_level_with_spin_orbit_per_eV_per_atom": 0.39, "dimensions_of_bonding": 3, "is_polar": false, "nearest_neighbours_Å": {"Ni–Ni": 2.51, "Ti–Ni": 2.51, "Ni–Sn": 2.59}, "neighbours": {"Ti": "12 Ni (8 at 2.51 and 4 at 2.59 Å) [cuboctahedron]", "Ni1": "8 Ni at 2.51 Å and 4 Ti at 2.59 Å [cuboctahedron]", "Ni2": "8 Ni (4 at 2.59 and 4 at 2.60 Å) and 4 Sn at 2.61 Å [cuboctahedron]", "Ni3": "4 Sn at 2.59 Å and 8 Ni (4 at 2.60 and 4 at 2.63 Å) [cuboctahedron]", "Ni4": "2 Ti at 2.51 Å, 8 Ni (2 at 2.51, 4 at 2.59 and 2 at 2.63 Å) and 2 Sn at 2.61 Å [cuboctahedron]", "Sn": "12 Ni (4 at 2.59 and 8 at 2.61 Å) [cuboctahedron]"}, "shortest_distances_of_other_pairs_Å": {"Ti–Sn": 3.58, "Ti–Ti": 3.66, "Sn–Sn": 3.66}, "lowest_mixture_of_other_formulas": [{"formula": "Ni3Sn2", "space_group": "Pnma", "share_of_atoms": 0.417, "formation_energy_eV_per_atom": -0.215, "structure_is_from": "the Materials Project"}, {"formula": "TiNi3", "space_group": "P6_3/mmc", "share_of_atoms": 0.333, "formation_energy_eV_per_atom": -0.465, "structure_is_from": "the Materials Project"}, {"formula": "Ni", "share_of_atoms": 0.25}], "energy_above_that_mixture_meV_per_atom": 4}, "notes_on_the_results": {"notes": ["The relaxed crystal is itself among the listed phases, one from Alexandria.", "No lower state came from starting with parallel spins."]}, "run_times": {"relaxation_and_ground_state": ["The learned potential PET-OMat, first guess at the structure, which DFT may not use (12 atoms): 9 s on 4 vCPUs (Intel Xeon).", "r²SCAN single point, 5 runs (12 atoms): from 12 s (256 k-points, light settings) to 26 s (256 k-points, spin-polarised, light settings) on 4 vCPUs (AMD EPYC), summing to 1.7 min.", "r²SCAN relaxation (12 atoms, 256 k-points, 5 steps): 12 s on 16 vCPUs (AMD EPYC).", "r²SCAN single point with band energies (12 atoms, 324 k-points, bands at 156 k-points): 12 s on 16 vCPUs (AMD EPYC).", "r²SCAN single point with density of states (12 atoms, 128 k-points, 1,024-point k-mesh for the density of states): 24 s on 4 vCPUs (AMD EPYC).", "r²SCAN+SOC single point with density of states (12 atoms, 128 k-points, 1,024-point k-mesh for the density of states): 26 s on 16 vCPUs (AMD EPYC).", "Together these used 22 vCPU-minutes."]}}